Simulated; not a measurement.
{"material": "amorphous SiO₂/largely crystalline HfO₂ with an oxide layer of 75% Ca and 25% La", "family": "dipole layers between amorphous silica and largely crystalline hafnia", "design": {"dopant": "La", "codopant": "Ca", "share": 75}, "added_cations_1e14_per_cm2": {"Ca": 5.44, "La": 1.81}, "method": "Learned potentials made this structure. NEP89 quenched the two films, and PET-MAD relaxed them, and then, with every mass set to 25 u, melted the middle of the stack at 5000 K, held it at 3200 K for 4.5 ps, cooled it to 1400 K in 9 ps and then to 100 K, and relaxed it. r²SCAN at 500 eV (PAW, Γ point, dipole correction) then relaxed it for up to 12 steps, towards 0.12 eV/Å. Atoms tagged 0 stayed where the potentials put them, and those tagged 2 moved as one body. The undoped stacks' and crystalline oxides' values were calculated beforehand in the DFT code, with the same PAW files. A threshold shift is the vacuum step of a blank, which is the same stack with a layer of HfO₂, less this stack's.", "check_against_measurements": "This method missed its check: for six elements, differences between mean shifts were 0.32 V off, where 0.25 was allowed and predicting no change gives 0.44. That supports a large change's direction, and not its size. The other quantities are unchecked. No measured shift was compared for Ca.", "limits": "There is no silicon channel, gate metal or fixed charge, and the layer was put at the interface by hand. The potentials have no explicit long-range electrostatics. PET-MAD's energies favour large dipoles more than r²SCAN's do, so it probably exaggerates differences between layers. The slab's free faces can set its gap. The melt's height is fixed by an assumed volume for each oxide, which the added thickness mostly repeats.", "note": "This is one small glass. Its step scatters from glass to glass by 0.6 to 1.2 V, depending on the layer, so only the mean of many is a prediction. A state's shares are as the DFT code divides it among the atoms, and another division would give other shares.", "zero_of_the_shifts": "The blank only adds HfO₂ to HfO₂, which should shift nothing, yet its vacuum step lies 0.26 ± 0.05 V from that of the stack with no layer, for an unknown cause. So the zero of these shifts is unsure by about that much, and those from the blank were mostly more negative than the measured ones.", "threshold_shift_of_all_cells_V": {"mean": -0.811, "standard_error": 0.077, "cells": 128, "mean_from_the_stack_with_no_layer": -0.547}, "r2SCAN": {"vacuum_step_hafnia_less_silica_eV": -1.129, "slab_gap_eV": 3.884, "highest_filled_state_shares": {"O": 0.95, "Si": 0.01, "Hf": 0.01, "Ca": 0.01, "La": 0.01}, "lowest_empty_state_shares": {"O": 0.39, "Si": 0.0, "Hf": 0.61, "Ca": 0.0, "La": 0.0}, "threshold_shift_V": 0.131, "largest_force_left_eV_per_angstrom": 0.112, "dopants": {"Ca": {"effective_coordination_number": 4.8, "oxygen_bond_angstrom": 2.349, "share_of_its_oxygens_on_Si": 0.62, "share_of_its_oxygens_on_Hf": 0.52}, "La": {"effective_coordination_number": 5.12, "oxygen_bond_angstrom": 2.391, "share_of_its_oxygens_on_Si": 0.73, "share_of_its_oxygens_on_Hf": 0.36}}, "Si_O_Si_bridges": 37, "oxygens_on_one_Si": 22, "O_O_bonds": 0}, "structure_from_the_learned_potentials": {"cell_angstrom": [10.5, 10.5, 29.0], "elements": "O O Si Si Si Si O Si O O O Si O O O O O O O O Si Si Si Si O O O O O O O Si O O O O O O Si O Si O O O Si Si Si Si O O Si Si Si O O O Si O O O O O O Si Si Si O O O O O O Hf O O O Hf O Hf O O Hf Hf O Hf O O O O Hf O Hf Hf O O O O O O O O O O O O O O O O Hf O O Hf Hf O Hf O O O O Hf Hf Hf O Hf Hf Hf Hf O O O O O O Hf O O O O Hf Hf O O Hf O Ca O La O O Ca O Ca Ca La Ca Ca O O O O", "tags": "01000011111001110101001001000010001001101101101111101111101100010011000011211122222122212221112211222121211111121222211212121221121122211211212111111111111111111", "positions_angstrom": [[1.488, 1.186, 7.045], [4.58, 5.267, 10.139], [5.208, 3.607, 6.389], [2.001, 6.512, 8.61], [0.108, 1.765, 7.74], [2.524, 10.424, 6.819], [4.712, 7.455, 11.652], [0.039, 9.871, 11.758], [3.042, 5.723, 12.363], [9.596, 0.558, 12.383], [1.738, 2.627, 11.628], [10.142, 4.735, 8.04], [2.964, 9.984, 8.338], [7.03, 8.499, 10.799], [7.736, 0.545, 10.538], [2.598, 6.97, 15.724], [0.076, 7.246, 5.246], [5.4, 6.725, 15.527], [6.92, 10.474, 6.258], [10.452, 0.8, 17.736], [5.449, 0.636, 6.592], [6.545, 5.991, 6.531], [5.572, 8.851, 11.467], [3.738, 6.014, 6.254], [5.057, 3.62, 8.006], [6.718, 3.874, 9.996], [7.717, 6.801, 5.775], [5.443, 2.107, 5.912], [2.614, 6.814, 5.422], [1.752, 9.341, 5.887], [2.507, 6.966, 10.085], [5.653, 4.68, 9.069], [9.348, 0.839, 7.23], [1.266, 7.563, 7.614], [4.738, 9.69, 10.345], [9.539, 5.99, 7.219], [3.376, 6.123, 7.839], [7.174, 1.582, 12.924], [8.222, 4.208, 10.599], [9.103, 8.836, 6.36], [8.313, 1.42, 11.823], [0.577, 1.767, 9.309], [10.342, 3.314, 7.259], [8.826, 2.832, 11.241], [10.116, 1.434, 16.151], [9.23, 7.217, 6.175], [3.698, 6.296, 11.024], [1.67, 9.28, 18.912], [5.631, 9.738, 12.776], [9.16, 4.526, 9.303], [1.73, 1.522, 10.483], [4.172, 0.146, 9.217], [4.756, 2.971, 15.191], [9.55, 9.11, 10.631], [8.127, 5.338, 11.709], [4.449, 7.922, 17.622], [4.11, 7.621, 16.017], [7.96, 9.428, 8.455], [3.36, 1.366, 10.004], [0.484, 8.727, 12.765], [6.523, 4.466, 5.963], [3.907, 4.44, 5.826], [3.986, 0.092, 6.072], [8.069, 9.531, 10.066], [1.427, 7.761, 5.997], [8.323, 10.082, 7.028], [0.987, 1.535, 15.317], [4.03, 3.383, 13.766], [5.176, 6.732, 6.064], [1.083, 5.178, 8.65], [6.45, 5.825, 8.182], [5.37, 0.556, 8.211], [9.052, 9.574, 17.535], [7.429, 0.403, 18.07], [7.47, 4.206, 21.932], [5.634, 7.981, 19.776], [5.954, 9.368, 18.332], [9.246, 5.837, 20.003], [7.47, 7.987, 23.311], [0.475, 6.741, 21.73], [3.97, 4.212, 21.942], [5.721, 5.323, 22.215], [3.968, 7.99, 23.317], [9.06, 0.252, 15.758], [5.72, 0.079, 22.224], [0.47, 4.211, 21.941], [9.22, 1.441, 23.704], [9.395, 2.85, 16.388], [2.219, 1.446, 23.711], [3.97, 2.742, 23.335], [5.72, 1.443, 23.701], [0.586, 6.731, 19.654], [0.56, 6.371, 15.824], [0.609, 5.814, 17.884], [2.22, 9.138, 23.748], [2.22, 3.891, 23.754], [6.02, 3.919, 15.456], [7.06, 8.914, 16.543], [9.216, 3.887, 23.753], [0.473, 9.465, 21.931], [3.962, 1.493, 21.748], [9.596, 7.977, 16.373], [2.219, 6.696, 23.695], [5.499, 2.648, 19.342], [7.469, 1.489, 21.746], [2.482, 2.382, 18.854], [3.715, 3.012, 16.493], [5.696, 5.499, 20.054], [7.458, 5.851, 17.789], [7.36, 1.655, 19.595], [1.41, 4.457, 15.921], [3.958, 6.741, 21.731], [9.247, 4.357, 17.652], [0.472, 7.988, 23.316], [5.722, 9.134, 23.743], [2.22, 0.084, 22.229], [7.47, 9.461, 21.925], [2.181, 5.517, 20.103], [7.944, 8.47, 18.893], [3.968, 9.466, 21.932], [2.22, 4.124, 17.717], [0.47, 2.742, 23.336], [4.098, 1.377, 19.551], [9.221, 6.691, 23.683], [0.479, 1.674, 19.511], [9.22, 5.322, 22.215], [2.22, 5.328, 22.22], [4.03, 6.698, 19.484], [5.792, 0.181, 20.136], [5.723, 3.888, 23.754], [7.936, 3.327, 18.731], [1.986, 0.092, 19.928], [5.718, 6.694, 23.682], [0.472, 1.493, 21.749], [7.47, 2.74, 23.332], [0.284, 3.477, 18.738], [9.24, 0.795, 20.103], [9.219, 9.132, 23.741], [9.194, 5.501, 15.948], [7.346, 6.728, 19.637], [9.222, 0.078, 22.224], [3.76, 5.31, 18.046], [7.468, 6.735, 21.728], [7.699, 7.03, 15.99], [1.98, 9.497, 17.396], [6.033, 5.474, 13.677], [0.624, 6.14, 13.856], [3.024, 0.466, 16.052], [3.938, 8.985, 15.122], [2.381, 8.002, 19.628], [2.39, 7.718, 13.469], [5.064, 1.367, 14.93], [9.318, 6.991, 12.592], [6.924, 10.486, 14.681], [1.734, 3.942, 13.536], [5.782, 4.242, 17.761], [4.994, 1.466, 12.526], [4.444, 0.222, 17.975], [0.106, 8.724, 19.012], [7.668, 7.012, 14.069], [1.354, 0.033, 11.064]]}, "structure_after_r2SCAN": {"cell_angstrom": [10.5, 10.5, 29.0], "elements": "O O Si Si Si Si O Si O O O Si O O O O O O O O Si Si Si Si O O O O O O O Si O O O O O O Si O Si O O O Si Si Si Si O O Si Si Si O O O Si O O O O O O Si Si Si O O O O O O Hf O O O Hf O Hf O O Hf Hf O Hf O O O O Hf O Hf Hf O O O O O O O O O O O O O O O O Hf O O Hf Hf O Hf O O O O Hf Hf Hf O Hf Hf Hf Hf O O O O O O Hf O O O O Hf Hf O O Hf O Ca O La O O Ca O Ca Ca La Ca Ca O O O O", "tags": "01000011111001110101001001000010001001101101101111101111101100010011000011211122222122212221112211222121211111121222211212121221121122211211212111111111111111111", "positions_angstrom": [[1.488, 1.186, 7.045], [4.571, 5.25, 10.122], [5.208, 3.607, 6.389], [2.001, 6.512, 8.61], [0.108, 1.765, 7.74], [2.524, 10.424, 6.819], [4.758, 7.441, 11.557], [-0.018, 9.916, 11.772], [3.057, 5.742, 12.299], [9.525, 0.602, 12.349], [1.708, 2.647, 11.548], [10.142, 4.735, 8.04], [2.964, 9.984, 8.338], [7.073, 8.484, 10.775], [7.68, 0.561, 10.502], [2.396, 6.741, 15.454], [0.076, 7.246, 5.246], [5.209, 6.537, 15.257], [6.92, 10.474, 6.258], [10.241, 0.692, 17.402], [5.449, 0.636, 6.592], [6.545, 5.991, 6.531], [5.606, 8.83, 11.43], [3.738, 6.014, 6.254], [5.057, 3.62, 8.006], [6.701, 3.803, 9.936], [7.717, 6.801, 5.775], [5.443, 2.107, 5.912], [2.614, 6.814, 5.422], [1.752, 9.341, 5.887], [2.51, 7.0, 10.068], [5.653, 4.68, 9.069], [9.348, 0.839, 7.23], [1.266, 7.563, 7.614], [4.771, 9.676, 10.307], [9.539, 5.99, 7.219], [3.376, 6.123, 7.839], [7.091, 1.688, 12.821], [8.185, 4.181, 10.545], [9.103, 8.836, 6.36], [8.259, 1.461, 11.772], [0.56, 1.713, 9.303], [10.342, 3.314, 7.259], [8.84, 2.828, 11.152], [9.939, 1.289, 15.811], [9.23, 7.217, 6.175], [3.715, 6.318, 10.978], [1.431, 9.16, 18.541], [5.657, 9.752, 12.7], [9.141, 4.56, 9.284], [1.712, 1.494, 10.471], [4.172, 0.146, 9.217], [4.622, 2.884, 14.912], [9.563, 9.173, 10.582], [7.967, 5.295, 11.646], [4.219, 7.789, 17.296], [3.897, 7.418, 15.708], [7.96, 9.428, 8.455], [3.355, 1.338, 10.026], [0.327, 8.771, 12.806], [6.523, 4.466, 5.963], [3.907, 4.44, 5.826], [3.986, 0.092, 6.072], [8.069, 9.56, 10.051], [1.427, 7.761, 5.997], [8.323, 10.082, 7.028], [0.824, 1.406, 15.012], [4.12, 3.396, 13.426], [5.176, 6.732, 6.064], [1.083, 5.178, 8.65], [6.45, 5.825, 8.182], [5.37, 0.556, 8.211], [8.843, 9.454, 17.23], [7.191, 0.299, 17.683], [7.222, 4.077, 21.561], [5.405, 7.853, 19.441], [5.722, 9.24, 17.993], [9.005, 5.716, 19.673], [7.223, 7.858, 22.94], [0.227, 6.611, 21.358], [3.722, 4.082, 21.57], [5.473, 5.193, 21.844], [3.72, 7.86, 22.946], [8.924, 0.074, 15.423], [5.473, -0.051, 21.852], [0.222, 4.082, 21.57], [8.972, 1.312, 23.333], [9.148, 2.676, 15.994], [1.971, 1.316, 23.34], [3.722, 2.612, 22.964], [5.472, 1.314, 23.33], [0.333, 6.619, 19.299], [0.276, 6.303, 15.516], [0.33, 5.711, 17.55], [1.972, 9.009, 23.377], [1.972, 3.761, 23.383], [5.917, 3.738, 15.299], [6.826, 8.808, 16.222], [8.969, 3.757, 23.382], [0.225, 9.336, 21.56], [3.715, 1.363, 21.377], [9.357, 7.851, 16.075], [1.971, 6.566, 23.324], [5.257, 2.498, 18.991], [7.221, 1.359, 21.375], [2.253, 2.274, 18.502], [3.413, 2.962, 16.052], [5.46, 5.371, 19.686], [7.246, 5.722, 17.456], [7.128, 1.525, 19.22], [1.044, 4.339, 15.641], [3.71, 6.612, 21.36], [9.005, 4.194, 17.237], [0.224, 7.859, 22.945], [5.474, 9.005, 23.372], [1.972, -0.045, 21.858], [7.222, 9.332, 21.554], [1.921, 5.391, 19.733], [7.706, 8.359, 18.566], [3.721, 9.336, 21.56], [1.961, 4.025, 17.389], [0.222, 2.612, 22.965], [3.855, 1.236, 19.182], [8.974, 6.562, 23.312], [0.252, 1.565, 19.154], [8.972, 5.192, 21.844], [1.972, 5.199, 21.849], [3.79, 6.587, 19.124], [5.554, 0.045, 19.765], [5.475, 3.758, 23.383], [7.711, 3.19, 18.368], [1.754, -0.032, 19.549], [5.47, 6.565, 23.311], [0.224, 1.364, 21.378], [7.222, 2.61, 22.961], [0.035, 3.343, 18.35], [9.0, 0.646, 19.726], [8.971, 9.002, 23.37], [8.933, 5.393, 15.569], [7.118, 6.604, 19.28], [8.974, -0.051, 21.853], [3.514, 5.193, 17.707], [7.221, 6.605, 21.356], [7.422, 6.923, 15.67], [1.731, 9.349, 17.016], [5.954, 5.236, 13.391], [0.447, 6.094, 13.554], [2.814, 0.303, 15.662], [3.701, 8.768, 14.79], [2.14, 7.882, 19.258], [2.211, 7.675, 13.283], [4.839, 1.273, 14.642], [9.139, 7.019, 12.398], [6.79, 10.543, 14.554], [1.744, 3.974, 13.402], [5.559, 4.152, 17.513], [4.939, 1.446, 12.282], [4.216, 0.104, 17.598], [-0.131, 8.616, 18.666], [7.436, 6.973, 13.767], [1.348, 0.035, 11.126]]}, "run_times": ["melt and quench of 2 cells with the learned potential PET-MAD, 64 runs (161 atoms): 1,942 to 5,912 s each on 4 vCPUs (AMD EPYC, Intel Xeon).", "r²SCAN relaxation, 128 runs (161 atoms): 113 to 760 s each on 16 vCPUs (AMD EPYC, Intel Xeon).", "HSE06 single point, 4 runs (161 atoms): 579 to 783 s each on 16 vCPUs (AMD EPYC, Intel Xeon)."]}